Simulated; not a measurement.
{"formula": "Mg2RhZn6", "space_group": "P-3m1", "property": "orbital make-up of the electronic states", "method": {"name": "r²SCAN, with Löwdin's projections of the states", "program": "our DFT code", "known_error": "In our tests on 61 crystals, our DFT code and VASP agreed within 0.05 eV on a centre and 1 point on a share nine times in ten, but another choice of orbitals often changes a share by 10 to 60% of itself, and typically moves a centre by 0.1 eV, or by 0.3 for an early metal's d and 0.7 for a metal's p."}, "notes": ["Our DFT code projects the states on free atoms' orbitals, made orthogonal by Löwdin's method, and our own script averages over energy, so counts and shares are approximate.", "A shell's centre is the mean energy of the middle 80% of its filled states, over all its element's atoms, and its marks are the means around their 10% and 90% points. Its count includes its share of the bonds, so a formally empty shell has one too.", "In our tests against measurement (in arXiv:1505.05245 and arXiv:2007.11150), r²SCAN put the d states of Zn and Cd 1.6 to 3.2 eV too high.", "Energies are from the Fermi level, and states are counted down to −12 eV, or −17 for Zn 3d. A shell may have gaps between its marks, so its centre is a mean and needn't be a level. Weight in a distant band can pull a mark far out, and the centre too.", "Densities of states are of both spins, and are converged to about 5%, except beside narrow peaks and in dips. Those at the Fermi level are averaged over about 0.1 eV, so beside a steep edge they take in its tail."], "caution": "Some of these results are doubtful; see the notes after them.", "values": {"filled_shells": {"Rh 4d": {"electrons_per_atom": 8.9, "centre_eV": -2.42, "lower_mark_eV": -4.3, "upper_mark_eV": -1.2}, "Zn 3d": {"electrons_per_atom": 10.0, "centre_eV": -7.66, "lower_mark_eV": -8.3, "upper_mark_eV": -7.1}}, "states_at_the_fermi_level_per_eV_per_atom": 0.31, "mean_states_per_eV_per_atom_in_ranges_from_the_fermi_level": {"−1.5 to 0 eV": 0.34, "−0.3 to 0 eV": 0.35, "0 to 0.3 eV": 0.32, "0 to 1.5 eV": 0.31}, "shares_at_the_fermi_level_percent": {"Rh 4d": 15, "Zn 3d": 2, "the rest": 84}, "states_at_the_fermi_level_per_eV_per_atom_of_its_element": {"Rh 4d": 0.41, "Zn 3d": 0.007}}, "structure": {"cell": {"a": 5.108, "c": 6.363}, "sites": [["Mg", "2d", "1/3", "2/3", 0.0771], ["Rh", "1a", 0, 0, 0], ["Zn", "6i", 0.1696, 0.8304, 0.6733]], "relaxed_in": "r²SCAN", "starting_structure": "a calculated one from the Alexandria database"}, "ground_state": {"method": "r²SCAN", "program": "our DFT code", "energy_above_hull_meV_per_atom": 92, "magnetic_order": "none"}, "notes_on_the_results": {"notes": ["Within 1.5 eV of the Fermi level the density of states, per eV and atom and averaged over about 0.1 eV, is highest (0.42) at −0.90 eV. Within 1.5 eV of the Fermi level it is lowest (0.22) at the upper end of that range.", "The rest of the states lies in shells that aren't named, such as most elements' outer s, or in no orbital, as between the atoms. At the Fermi level it is so large that the named shells are a poor description. Most metals' empty p shells aren't projected on, so their neighbours' counts and shares take in part of that weight."]}, "run_times": {"this_property": ["Our DFT code, r²SCAN single point with density of states (9 atoms, 384 k-points, 2,475-point k-mesh for the density of states): 22 s on 16 vCPUs (Intel Xeon)."]}}